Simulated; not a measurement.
{"series": "interstitial O in a stack of amorphous Al₂O₃ on amorphous InGaZnO₄, by its depth at interface 2, amorphous InGaZnO₄ over amorphous Al₂O₃", "what_changes": "its depth, and with it the local bonds and strain, and the potential of any built-in field, which in a glass is an accident of this small cell", "about": "These values are gathered from the members' own records, and the series may have further members that aren't given here. A pair of members is compared in the methods that have both. The methods disagree on it if two put it in opposite orders, each by more than any stated margin, and it's otherwise too close to tell if one is within that margin. Signs are counted likewise. A percentage is null where the mean size is within the margin. Agreement between methods doesn't show that they're right.", "quantities": [{"quantity": "the formation energy of charge +2, in eV, with atoms exchanged with their elements and the Fermi level at the valence edge of amorphous InGaZnO₄"}, {"quantity": "the formation energy of charge −1, in eV, with atoms exchanged with their elements and the Fermi level at the valence edge of amorphous InGaZnO₄"}, {"quantity": "the level −1/−2, in eV over the valence edge of amorphous InGaZnO₄", "methods_and_checks": ["Plane-wave PAW DFT, with waves that fade out about a cutoff of 510 eV and end at 561, the one k-point (¼, ¼, ¼) and 0.01 eV of Gaussian smearing. The meta-GGA r²SCAN and the screened hybrid HSE06 each relaxed all the atoms, at a fixed lattice. Each cell is a periodic stack of 200 to 350 atoms or so, and a charge's images are corrected for in a model of layered dielectrics. Each charge has the lowest form that a search found near that site with the charge kept at the defect. Where a level lies outside the stack's gap, one of its charges is only metastable, and may lie several eV over a form that gives its carrier to the bands. A layer's band edges are calculated apart, in the same functional on a k-mesh, and lined up by the potential at its inner atoms. They are the bulk material's, and lack a thin layer's confinement, though a monolayer's are those of the lone sheet. A crystal's have r²SCAN's shift from spin–orbit coupling, which nothing else has, and a glass's lie in the tails of its bands. Against 10 measured levels of dangling bonds at Si and SiC under SiO₂, HSE06 was 0.58 eV off on average (28% of the gap). That failed our check, as it did no better between like cases than predicting no change. On Si its +1/0 levels were on average 0.31 eV too low (28%), and its 0/−1 levels 0.13 eV too high (12%). On SiC those of a C adatom over a second-layer C, which may not be the measured centre, were 2.01 eV too high (62%). Against 46 measured levels of main-group defects in bulk crystals, placed in the middle of such stacks' channels, HSE06 gave a value for 43, and was 0.13 eV off on average (7% of the gap). That missed our marks, but beat predicting no change between like cases. Against 24 measured levels of transition metals placed likewise, HSE06 was 0.18 eV off on average (13% of the gap). That passed our check. Against 9 measured levels in insulators, which are less surely assigned, HSE06 gave a value for 7, and was 0.54 eV off on average (8% of the insulator's calculated gap), mostly too low. That missed our marks, but beat predicting no change between like cases. Against 36 measured valence offsets at insulators, HSE06 was 0.73 eV off on average (36% of their size), mostly too low. That missed our marks, but beat predicting no change between like cases. HSE06's isotropic hyperfine couplings were a median of 22% from 9 measured ones. That missed our marks, but beat predicting no change between like cases."], "members": [{"member": "in charge −1, 4.2 Å into the amorphous Al₂O₃ from interface 1, amorphous InGaZnO₄ under amorphous Al₂O₃; in charge −2, 4.2 Å into the amorphous Al₂O₃ from interface 1, amorphous InGaZnO₄ under amorphous Al₂O₃ (started beside O234)", "note": "In HSE06 these two charges are never the lowest together. A cell of twice the area moves HSE06's energy of charge −1 by +0.15 eV, so the values aren't converged to better than that. In a cell of twice the area, charge +2 and −1 relaxed to other bonds, which is part of its change there.", "HSE06": 1.86, "TASK": 1.0, "r²SCAN": 1.15}, {"member": "in charge −1, 1.7 Å into the amorphous Al₂O₃ from interface 2, amorphous InGaZnO₄ over amorphous Al₂O₃; in charge −2, 1.5 Å into the amorphous Al₂O₃ from interface 2, amorphous InGaZnO₄ over amorphous Al₂O₃ (started beside O73)", "note": "In HSE06 these two charges are never the lowest together. In HSE06's charge 0 the added atom has displaced one of the stack's own, which leaves O89 as the interstitial. In a cell of twice the area, charge 0 relaxed to other bonds, which is part of its change there."}, {"member": "in charge −1, 0.2 Å into the amorphous InGaZnO₄ from interface 2, amorphous InGaZnO₄ over amorphous Al₂O₃; in charge −2, 0.3 Å into the amorphous InGaZnO₄ from interface 2, amorphous InGaZnO₄ over amorphous Al₂O₃ (started beside O194)", "note": "In HSE06 these two charges are never the lowest together. In HSE06's charge −2 the stack has rebonded well beyond the defect, and an atom over 5 Å away has moved by over 1 Å. Its energy and levels include that rearrangement. A cell of twice the area moves HSE06's energy of charge +2 by +0.26 eV, so the values aren't converged to better than that. In HSE06's charge −2 the atoms that have moved or rebonded reach nearly or right across the cell, so that form may need its own periodic images. "}, {"member": "in charge −1, 1.5 Å into the amorphous InGaZnO₄ from interface 2, amorphous InGaZnO₄ over amorphous Al₂O₃; in charge −2, 1.6 Å into the amorphous InGaZnO₄ from interface 2, amorphous InGaZnO₄ over amorphous Al₂O₃ (started beside O109)", "note": "In HSE06 these two charges are never the lowest together. In HSE06's charge −2 the stack has rebonded well beyond the defect, and an atom over 5 Å away has moved by over 1 Å. Its energy and levels include that rearrangement. A cell of twice the area moves HSE06's energy of charge −1 by +0.17 eV and −2 by +0.35 eV, so the values aren't converged to better than that.", "HSE06": 1.22, "HISS": 1.63, "TASK": 0.43}, {"member": "in charge −1, 1.5 Å into the amorphous InGaZnO₄ from interface 2, amorphous InGaZnO₄ over amorphous Al₂O₃; in charge −2, 1.7 Å into the amorphous InGaZnO₄ from interface 2, amorphous InGaZnO₄ over amorphous Al₂O₃ (started beside O214)", "note": "In HSE06 these two charges are never the lowest together. In HSE06's charge −2 the stack has rebonded well beyond the defect, and an atom over 5 Å away has moved by over 1 Å. Its energy and levels include that rearrangement. A cell of twice the area moves HSE06's energy of charge +2 by +0.25 eV, −1 by +0.17 eV and −2 by +0.28 eV, so the values aren't converged to better than that.", "HSE06": 1.11, "HISS": 1.48, "TASK": 0.41, "r²SCAN": 0.39}, {"member": "in charge −1, 1.5 Å into the amorphous InGaZnO₄ from interface 2, amorphous InGaZnO₄ over amorphous Al₂O₃; in charge −2, 1.7 Å into the amorphous InGaZnO₄ from interface 2, amorphous InGaZnO₄ over amorphous Al₂O₃ (started beside O135)", "note": "In HSE06 these two charges are never the lowest together. In HSE06's charge −2 the stack has rebonded well beyond the defect, and an atom over 5 Å away has moved by over 1 Å. Its energy and levels include that rearrangement. A cell of twice the area moves HSE06's energy of charge −1 by +0.17 eV and −2 by +0.27 eV, so the values aren't converged to better than that.", "HSE06": 1.09, "HISS": 1.46, "TASK": 0.39, "r²SCAN": 0.37}, {"member": "in charge −1, 1.6 Å into the amorphous InGaZnO₄ from interface 2, amorphous InGaZnO₄ over amorphous Al₂O₃; in charge −2, 1.7 Å into the amorphous InGaZnO₄ from interface 2, amorphous InGaZnO₄ over amorphous Al₂O₃ (started beside O76)", "note": "In HSE06 these two charges are never the lowest together. In HSE06's charge −2 the stack has rebonded well beyond the defect, and an atom over 5 Å away has moved by over 1 Å. Its energy and levels include that rearrangement. A cell of twice the area moves HSE06's energy of charge −1 by +0.16 eV and −2 by +0.27 eV, so the values aren't converged to better than that.", "HISS": 1.44, "TASK": 0.38, "r²SCAN": 0.35}, {"member": "in charge −1, 5.7 Å into the amorphous InGaZnO₄ from interface 2, amorphous InGaZnO₄ over amorphous Al₂O₃; in charge −2, 5.1 Å into the amorphous InGaZnO₄ from interface 2, amorphous InGaZnO₄ over amorphous Al₂O₃ (started beside O95)", "note": "In HSE06 these two charges are never the lowest together. In HSE06 these atoms have left their sites in the clean stack, by up to 1.6 Å: in charge +2 and −2, Zn60. The energies and levels of such a charge include that rearrangement. In HSE06's charge 0 the added atom has pushed one of the stack's own over 2 Å away. The place given is the added atom's, and the trap may lie several Å from it. A cell of twice the area moves HSE06's energy of charge +2 by +0.21 eV, so the values aren't converged to better than that. In a cell of twice the area, charge +1 relaxed to other bonds, which is part of its change there. In HSE06's charge −2 the atoms that have moved or rebonded reach nearly or right across the cell, so that form may need its own periodic images. A cell of twice the area gave no check of it.", "HSE06": 1.46, "HISS": 1.85}]}, {"quantity": "the level +2/+1, in eV over the valence edge of amorphous InGaZnO₄", "methods_and_checks": ["Plane-wave PAW DFT, with waves that fade out about a cutoff of 510 eV and end at 561, the one k-point (¼, ¼, ¼) and 0.01 eV of Gaussian smearing. The meta-GGA r²SCAN and the screened hybrid HSE06 each relaxed all the atoms, at a fixed lattice. Each cell is a periodic stack of 200 to 350 atoms or so, and a charge's images are corrected for in a model of layered dielectrics. Each charge has the lowest form that a search found near that site with the charge kept at the defect. Where a level lies outside the stack's gap, one of its charges is only metastable, and may lie several eV over a form that gives its carrier to the bands. A layer's band edges are calculated apart, in the same functional on a k-mesh, and lined up by the potential at its inner atoms. They are the bulk material's, and lack a thin layer's confinement, though a monolayer's are those of the lone sheet. A crystal's have r²SCAN's shift from spin–orbit coupling, which nothing else has, and a glass's lie in the tails of its bands. Against 10 measured levels of dangling bonds at Si and SiC under SiO₂, HSE06 was 0.58 eV off on average (28% of the gap). That failed our check, as it did no better between like cases than predicting no change. On Si its +1/0 levels were on average 0.31 eV too low (28%), and its 0/−1 levels 0.13 eV too high (12%). On SiC those of a C adatom over a second-layer C, which may not be the measured centre, were 2.01 eV too high (62%). Against 46 measured levels of main-group defects in bulk crystals, placed in the middle of such stacks' channels, HSE06 gave a value for 43, and was 0.13 eV off on average (7% of the gap). That missed our marks, but beat predicting no change between like cases. Against 24 measured levels of transition metals placed likewise, HSE06 was 0.18 eV off on average (13% of the gap). That passed our check. Against 9 measured levels in insulators, which are less surely assigned, HSE06 gave a value for 7, and was 0.54 eV off on average (8% of the insulator's calculated gap), mostly too low. That missed our marks, but beat predicting no change between like cases. Against 36 measured valence offsets at insulators, HSE06 was 0.73 eV off on average (36% of their size), mostly too low. That missed our marks, but beat predicting no change between like cases. HSE06's isotropic hyperfine couplings were a median of 22% from 9 measured ones. That missed our marks, but beat predicting no change between like cases."], "members": [{"member": "in charge +2, 4.2 Å into the amorphous Al₂O₃ from interface 1, amorphous InGaZnO₄ under amorphous Al₂O₃; in charge +1, 4.3 Å into the amorphous Al₂O₃ from interface 1, amorphous InGaZnO₄ under amorphous Al₂O₃ (started beside O234)", "note": "In HSE06 these two charges are never the lowest together. A cell of twice the area moves HSE06's energy of charge −1 by +0.15 eV, so the values aren't converged to better than that. In a cell of twice the area, charge +2 and −1 relaxed to other bonds, which is part of its change there.", "HSE06": 0.95, "HISS": 1.38, "TASK": 0.22}, {"member": "in charge +2, 2.1 Å into the amorphous Al₂O₃ from interface 2, amorphous InGaZnO₄ over amorphous Al₂O₃; in charge +1, 2.3 Å into the amorphous Al₂O₃ from interface 2, amorphous InGaZnO₄ over amorphous Al₂O₃ (started beside O73)", "note": "In HSE06's charge 0 the added atom has displaced one of the stack's own, which leaves O89 as the interstitial. In a cell of twice the area, charge 0 relaxed to other bonds, which is part of its change there."}, {"member": "in charge +2, 0.8 Å into the amorphous InGaZnO₄ from interface 2, amorphous InGaZnO₄ over amorphous Al₂O₃; in charge +1, 0.6 Å into the amorphous InGaZnO₄ from interface 2, amorphous InGaZnO₄ over amorphous Al₂O₃ (started beside O194)", "note": "In HSE06's charge −2 the stack has rebonded well beyond the defect, and an atom over 5 Å away has moved by over 1 Å. Its energy and levels include that rearrangement. A cell of twice the area moves HSE06's energy of charge +2 by +0.26 eV, so the values aren't converged to better than that. In HSE06's charge −2 the atoms that have moved or rebonded reach nearly or right across the cell, so that form may need its own periodic images. ", "HSE06": 0.65, "HISS": 1.18, "TASK": -0.8}, {"member": "in charge +2, 1.3 Å into the amorphous InGaZnO₄ from interface 2, amorphous InGaZnO₄ over amorphous Al₂O₃; in charge +1, 1.3 Å into the amorphous InGaZnO₄ from interface 2, amorphous InGaZnO₄ over amorphous Al₂O₃ (started beside O214)", "note": "In HSE06's charge −2 the stack has rebonded well beyond the defect, and an atom over 5 Å away has moved by over 1 Å. Its energy and levels include that rearrangement. A cell of twice the area moves HSE06's energy of charge +2 by +0.25 eV, −1 by +0.17 eV and −2 by +0.28 eV, so the values aren't converged to better than that.", "HSE06": 0.65, "HISS": 1.18}, {"member": "in charge +2, 6.3 Å into the amorphous InGaZnO₄ from interface 2, amorphous InGaZnO₄ over amorphous Al₂O₃; in charge +1, 6.3 Å into the amorphous InGaZnO₄ from interface 2, amorphous InGaZnO₄ over amorphous Al₂O₃ (started beside O95)", "note": "In HSE06 these two charges are never the lowest together. In HSE06 these atoms have left their sites in the clean stack, by up to 1.6 Å: in charge +2 and −2, Zn60. The energies and levels of such a charge include that rearrangement. In HSE06's charge 0 the added atom has pushed one of the stack's own over 2 Å away. The place given is the added atom's, and the trap may lie several Å from it. A cell of twice the area moves HSE06's energy of charge +2 by +0.21 eV, so the values aren't converged to better than that. In a cell of twice the area, charge +1 relaxed to other bonds, which is part of its change there. In HSE06's charge −2 the atoms that have moved or rebonded reach nearly or right across the cell, so that form may need its own periodic images. A cell of twice the area gave no check of it.", "r²SCAN": 0.2}]}, {"quantity": "the formation energy of charge −2, in eV, with atoms exchanged with their elements and the Fermi level at the valence edge of amorphous InGaZnO₄"}, {"quantity": "the formation energy of charge +1, in eV, with atoms exchanged with their elements and the Fermi level at the valence edge of amorphous InGaZnO₄"}, {"quantity": "the level +2/0, in eV over the valence edge of amorphous InGaZnO₄", "methods_and_checks": ["Plane-wave PAW DFT, with waves that fade out about a cutoff of 510 eV and end at 561, the one k-point (¼, ¼, ¼) and 0.01 eV of Gaussian smearing. The meta-GGA r²SCAN and the screened hybrid HSE06 each relaxed all the atoms, at a fixed lattice. Each cell is a periodic stack of 200 to 350 atoms or so, and a charge's images are corrected for in a model of layered dielectrics. Each charge has the lowest form that a search found near that site with the charge kept at the defect. Where a level lies outside the stack's gap, one of its charges is only metastable, and may lie several eV over a form that gives its carrier to the bands. A layer's band edges are calculated apart, in the same functional on a k-mesh, and lined up by the potential at its inner atoms. They are the bulk material's, and lack a thin layer's confinement, though a monolayer's are those of the lone sheet. A crystal's have r²SCAN's shift from spin–orbit coupling, which nothing else has, and a glass's lie in the tails of its bands. Against 10 measured levels of dangling bonds at Si and SiC under SiO₂, HSE06 was 0.58 eV off on average (28% of the gap). That failed our check, as it did no better between like cases than predicting no change. On Si its +1/0 levels were on average 0.31 eV too low (28%), and its 0/−1 levels 0.13 eV too high (12%). On SiC those of a C adatom over a second-layer C, which may not be the measured centre, were 2.01 eV too high (62%). Against 46 measured levels of main-group defects in bulk crystals, placed in the middle of such stacks' channels, HSE06 gave a value for 43, and was 0.13 eV off on average (7% of the gap). That missed our marks, but beat predicting no change between like cases. Against 24 measured levels of transition metals placed likewise, HSE06 was 0.18 eV off on average (13% of the gap). That passed our check. Against 9 measured levels in insulators, which are less surely assigned, HSE06 gave a value for 7, and was 0.54 eV off on average (8% of the insulator's calculated gap), mostly too low. That missed our marks, but beat predicting no change between like cases. Against 36 measured valence offsets at insulators, HSE06 was 0.73 eV off on average (36% of their size), mostly too low. That missed our marks, but beat predicting no change between like cases. HSE06's isotropic hyperfine couplings were a median of 22% from 9 measured ones. That missed our marks, but beat predicting no change between like cases."], "members": [{"member": "in charge +2, 4.2 Å into the amorphous Al₂O₃ from interface 1, amorphous InGaZnO₄ under amorphous Al₂O₃; in charge 0, 5.0 Å into the amorphous Al₂O₃ from interface 2, amorphous InGaZnO₄ over amorphous Al₂O₃ (started beside O234)", "note": "A cell of twice the area moves HSE06's energy of charge −1 by +0.15 eV, so the values aren't converged to better than that. In a cell of twice the area, charge +2 and −1 relaxed to other bonds, which is part of its change there."}, {"member": "in charge +2, 6.3 Å into the amorphous InGaZnO₄ from interface 2, amorphous InGaZnO₄ over amorphous Al₂O₃; in charge 0, 6.0 Å into the amorphous InGaZnO₄ from interface 2, amorphous InGaZnO₄ over amorphous Al₂O₃ (started beside O95)", "note": "In HSE06 these atoms have left their sites in the clean stack, by up to 1.6 Å: in charge +2 and −2, Zn60. The energies and levels of such a charge include that rearrangement. In HSE06's charge 0 the added atom has pushed one of the stack's own over 2 Å away. The place given is the added atom's, and the trap may lie several Å from it. A cell of twice the area moves HSE06's energy of charge +2 by +0.21 eV, so the values aren't converged to better than that. In a cell of twice the area, charge +1 relaxed to other bonds, which is part of its change there. In HSE06's charge −2 the atoms that have moved or rebonded reach nearly or right across the cell, so that form may need its own periodic images. A cell of twice the area gave no check of it.", "HSE06": 1.13, "HISS": 1.61, "TASK": -0.06, "r²SCAN": 0.17}]}, {"quantity": "the level 0/−1, in eV over the valence edge of amorphous InGaZnO₄", "methods_and_checks": ["Plane-wave PAW DFT, with waves that fade out about a cutoff of 510 eV and end at 561, the one k-point (¼, ¼, ¼) and 0.01 eV of Gaussian smearing. The meta-GGA r²SCAN and the screened hybrid HSE06 each relaxed all the atoms, at a fixed lattice. Each cell is a periodic stack of 200 to 350 atoms or so, and a charge's images are corrected for in a model of layered dielectrics. Each charge has the lowest form that a search found near that site with the charge kept at the defect. Where a level lies outside the stack's gap, one of its charges is only metastable, and may lie several eV over a form that gives its carrier to the bands. A layer's band edges are calculated apart, in the same functional on a k-mesh, and lined up by the potential at its inner atoms. They are the bulk material's, and lack a thin layer's confinement, though a monolayer's are those of the lone sheet. A crystal's have r²SCAN's shift from spin–orbit coupling, which nothing else has, and a glass's lie in the tails of its bands. Against 10 measured levels of dangling bonds at Si and SiC under SiO₂, HSE06 was 0.58 eV off on average (28% of the gap). That failed our check, as it did no better between like cases than predicting no change. On Si its +1/0 levels were on average 0.31 eV too low (28%), and its 0/−1 levels 0.13 eV too high (12%). On SiC those of a C adatom over a second-layer C, which may not be the measured centre, were 2.01 eV too high (62%). Against 46 measured levels of main-group defects in bulk crystals, placed in the middle of such stacks' channels, HSE06 gave a value for 43, and was 0.13 eV off on average (7% of the gap). That missed our marks, but beat predicting no change between like cases. Against 24 measured levels of transition metals placed likewise, HSE06 was 0.18 eV off on average (13% of the gap). That passed our check. Against 9 measured levels in insulators, which are less surely assigned, HSE06 gave a value for 7, and was 0.54 eV off on average (8% of the insulator's calculated gap), mostly too low. That missed our marks, but beat predicting no change between like cases. Against 36 measured valence offsets at insulators, HSE06 was 0.73 eV off on average (36% of their size), mostly too low. That missed our marks, but beat predicting no change between like cases. HSE06's isotropic hyperfine couplings were a median of 22% from 9 measured ones. That missed our marks, but beat predicting no change between like cases."], "members": [{"member": "in charge 0, 5.0 Å into the amorphous Al₂O₃ from interface 2, amorphous InGaZnO₄ over amorphous Al₂O₃; in charge −1, 4.2 Å into the amorphous Al₂O₃ from interface 1, amorphous InGaZnO₄ under amorphous Al₂O₃ (started beside O234)", "note": "In HSE06 these two charges are never the lowest together. A cell of twice the area moves HSE06's energy of charge −1 by +0.15 eV, so the values aren't converged to better than that. In a cell of twice the area, charge +2 and −1 relaxed to other bonds, which is part of its change there.", "HSE06": 2.41, "HISS": 3.08}, {"member": "in charge 0, 0.6 Å into the amorphous InGaZnO₄ from interface 2, amorphous InGaZnO₄ over amorphous Al₂O₃; in charge −1, 1.7 Å into the amorphous Al₂O₃ from interface 2, amorphous InGaZnO₄ over amorphous Al₂O₃ (started beside O73)", "note": "In HSE06 these two charges are never the lowest together. In HSE06's charge 0 the added atom has displaced one of the stack's own, which leaves O89 as the interstitial. In a cell of twice the area, charge 0 relaxed to other bonds, which is part of its change there."}, {"member": "in charge 0, 1.5 Å into the amorphous InGaZnO₄ from interface 2, amorphous InGaZnO₄ over amorphous Al₂O₃; in charge −1, 0.2 Å into the amorphous InGaZnO₄ from interface 2, amorphous InGaZnO₄ over amorphous Al₂O₃ (started beside O194)", "note": "In HSE06 these two charges are never the lowest together. In HSE06's charge −2 the stack has rebonded well beyond the defect, and an atom over 5 Å away has moved by over 1 Å. Its energy and levels include that rearrangement. A cell of twice the area moves HSE06's energy of charge +2 by +0.26 eV, so the values aren't converged to better than that. In HSE06's charge −2 the atoms that have moved or rebonded reach nearly or right across the cell, so that form may need its own periodic images. ", "HSE06": 2.0, "HISS": 2.66, "TASK": 0.71, "r²SCAN": 0.76}, {"member": "in charge 0, 0.5 Å into the amorphous InGaZnO₄ from interface 2, amorphous InGaZnO₄ over amorphous Al₂O₃; in charge −1, 1.5 Å into the amorphous InGaZnO₄ from interface 2, amorphous InGaZnO₄ over amorphous Al₂O₃ (started beside O214)", "note": "In HSE06 these two charges are never the lowest together. In HSE06's charge −2 the stack has rebonded well beyond the defect, and an atom over 5 Å away has moved by over 1 Å. Its energy and levels include that rearrangement. A cell of twice the area moves HSE06's energy of charge +2 by +0.25 eV, −1 by +0.17 eV and −2 by +0.28 eV, so the values aren't converged to better than that.", "HSE06": 1.94}, {"member": "in charge 0, 1.5 Å into the amorphous InGaZnO₄ from interface 2, amorphous InGaZnO₄ over amorphous Al₂O₃; in charge −1, 1.5 Å into the amorphous InGaZnO₄ from interface 2, amorphous InGaZnO₄ over amorphous Al₂O₃ (started beside O109)", "note": "In HSE06 these two charges are never the lowest together. In HSE06's charge −2 the stack has rebonded well beyond the defect, and an atom over 5 Å away has moved by over 1 Å. Its energy and levels include that rearrangement. A cell of twice the area moves HSE06's energy of charge −1 by +0.17 eV and −2 by +0.35 eV, so the values aren't converged to better than that.", "HSE06": 1.67, "TASK": 0.64, "r²SCAN": 0.61}, {"member": "in charge 0, 3.0 Å into the amorphous InGaZnO₄ from interface 2, amorphous InGaZnO₄ over amorphous Al₂O₃; in charge −1, 1.5 Å into the amorphous InGaZnO₄ from interface 2, amorphous InGaZnO₄ over amorphous Al₂O₃ (started beside O135)", "note": "In HSE06 these two charges are never the lowest together. In HSE06's charge −2 the stack has rebonded well beyond the defect, and an atom over 5 Å away has moved by over 1 Å. Its energy and levels include that rearrangement. A cell of twice the area moves HSE06's energy of charge −1 by +0.17 eV and −2 by +0.27 eV, so the values aren't converged to better than that.", "HSE06": 1.83, "HISS": 2.57, "r²SCAN": 0.61}, {"member": "in charge 0, 4.1 Å into the amorphous InGaZnO₄ from interface 2, amorphous InGaZnO₄ over amorphous Al₂O₃; in charge −1, 1.6 Å into the amorphous InGaZnO₄ from interface 2, amorphous InGaZnO₄ over amorphous Al₂O₃ (started beside O76)", "note": "In HSE06 these two charges are never the lowest together. In HSE06's charge −2 the stack has rebonded well beyond the defect, and an atom over 5 Å away has moved by over 1 Å. Its energy and levels include that rearrangement. A cell of twice the area moves HSE06's energy of charge −1 by +0.16 eV and −2 by +0.27 eV, so the values aren't converged to better than that.", "HSE06": 1.77, "HISS": 2.32, "TASK": 0.44, "r²SCAN": 0.71}, {"member": "in charge 0, 6.0 Å into the amorphous InGaZnO₄ from interface 2, amorphous InGaZnO₄ over amorphous Al₂O₃; in charge −1, 5.7 Å into the amorphous InGaZnO₄ from interface 2, amorphous InGaZnO₄ over amorphous Al₂O₃ (started beside O95)", "note": "In HSE06 these two charges are never the lowest together. In HSE06 these atoms have left their sites in the clean stack, by up to 1.6 Å: in charge +2 and −2, Zn60. The energies and levels of such a charge include that rearrangement. In HSE06's charge 0 the added atom has pushed one of the stack's own over 2 Å away. The place given is the added atom's, and the trap may lie several Å from it. A cell of twice the area moves HSE06's energy of charge +2 by +0.21 eV, so the values aren't converged to better than that. In a cell of twice the area, charge +1 relaxed to other bonds, which is part of its change there. In HSE06's charge −2 the atoms that have moved or rebonded reach nearly or right across the cell, so that form may need its own periodic images. A cell of twice the area gave no check of it.", "HSE06": 2.28, "TASK": 1.16, "r²SCAN": 1.17}]}, {"quantity": "the level 0/−2, in eV over the valence edge of amorphous InGaZnO₄", "methods_and_checks": ["Plane-wave PAW DFT, with waves that fade out about a cutoff of 510 eV and end at 561, the one k-point (¼, ¼, ¼) and 0.01 eV of Gaussian smearing. The meta-GGA r²SCAN and the screened hybrid HSE06 each relaxed all the atoms, at a fixed lattice. Each cell is a periodic stack of 200 to 350 atoms or so, and a charge's images are corrected for in a model of layered dielectrics. Each charge has the lowest form that a search found near that site with the charge kept at the defect. Where a level lies outside the stack's gap, one of its charges is only metastable, and may lie several eV over a form that gives its carrier to the bands. A layer's band edges are calculated apart, in the same functional on a k-mesh, and lined up by the potential at its inner atoms. They are the bulk material's, and lack a thin layer's confinement, though a monolayer's are those of the lone sheet. A crystal's have r²SCAN's shift from spin–orbit coupling, which nothing else has, and a glass's lie in the tails of its bands. Against 10 measured levels of dangling bonds at Si and SiC under SiO₂, HSE06 was 0.58 eV off on average (28% of the gap). That failed our check, as it did no better between like cases than predicting no change. On Si its +1/0 levels were on average 0.31 eV too low (28%), and its 0/−1 levels 0.13 eV too high (12%). On SiC those of a C adatom over a second-layer C, which may not be the measured centre, were 2.01 eV too high (62%). Against 46 measured levels of main-group defects in bulk crystals, placed in the middle of such stacks' channels, HSE06 gave a value for 43, and was 0.13 eV off on average (7% of the gap). That missed our marks, but beat predicting no change between like cases. Against 24 measured levels of transition metals placed likewise, HSE06 was 0.18 eV off on average (13% of the gap). That passed our check. Against 9 measured levels in insulators, which are less surely assigned, HSE06 gave a value for 7, and was 0.54 eV off on average (8% of the insulator's calculated gap), mostly too low. That missed our marks, but beat predicting no change between like cases. Against 36 measured valence offsets at insulators, HSE06 was 0.73 eV off on average (36% of their size), mostly too low. That missed our marks, but beat predicting no change between like cases. HSE06's isotropic hyperfine couplings were a median of 22% from 9 measured ones. That missed our marks, but beat predicting no change between like cases."], "members": [{"member": "in charge 0, 5.0 Å into the amorphous Al₂O₃ from interface 2, amorphous InGaZnO₄ over amorphous Al₂O₃; in charge −2, 4.2 Å into the amorphous Al₂O₃ from interface 1, amorphous InGaZnO₄ under amorphous Al₂O₃ (started beside O234)", "note": "A cell of twice the area moves HSE06's energy of charge −1 by +0.15 eV, so the values aren't converged to better than that. In a cell of twice the area, charge +2 and −1 relaxed to other bonds, which is part of its change there.", "HSE06": 2.13, "HISS": 2.69, "TASK": 1.01, "r²SCAN": 1.23}, {"member": "in charge 0, 0.6 Å into the amorphous InGaZnO₄ from interface 2, amorphous InGaZnO₄ over amorphous Al₂O₃; in charge −2, 1.5 Å into the amorphous Al₂O₃ from interface 2, amorphous InGaZnO₄ over amorphous Al₂O₃ (started beside O73)", "note": "In HSE06's charge 0 the added atom has displaced one of the stack's own, which leaves O89 as the interstitial. In a cell of twice the area, charge 0 relaxed to other bonds, which is part of its change there."}, {"member": "in charge 0, 1.5 Å into the amorphous InGaZnO₄ from interface 2, amorphous InGaZnO₄ over amorphous Al₂O₃; in charge −2, 1.6 Å into the amorphous InGaZnO₄ from interface 2, amorphous InGaZnO₄ over amorphous Al₂O₃ (started beside O109)", "note": "In HSE06's charge −2 the stack has rebonded well beyond the defect, and an atom over 5 Å away has moved by over 1 Å. Its energy and levels include that rearrangement. A cell of twice the area moves HSE06's energy of charge −1 by +0.17 eV and −2 by +0.35 eV, so the values aren't converged to better than that.", "HSE06": 1.45, "HISS": 1.91, "TASK": 0.54, "r²SCAN": 0.54}, {"member": "in charge 0, 3.0 Å into the amorphous InGaZnO₄ from interface 2, amorphous InGaZnO₄ over amorphous Al₂O₃; in charge −2, 1.7 Å into the amorphous InGaZnO₄ from interface 2, amorphous InGaZnO₄ over amorphous Al₂O₃ (started beside O135)", "note": "In HSE06's charge −2 the stack has rebonded well beyond the defect, and an atom over 5 Å away has moved by over 1 Å. Its energy and levels include that rearrangement. A cell of twice the area moves HSE06's energy of charge −1 by +0.17 eV and −2 by +0.27 eV, so the values aren't converged to better than that.", "HSE06": 1.46, "HISS": 2.01}, {"member": "in charge 0, 4.1 Å into the amorphous InGaZnO₄ from interface 2, amorphous InGaZnO₄ over amorphous Al₂O₃; in charge −2, 1.7 Å into the amorphous InGaZnO₄ from interface 2, amorphous InGaZnO₄ over amorphous Al₂O₃ (started beside O76)", "note": "In HSE06's charge −2 the stack has rebonded well beyond the defect, and an atom over 5 Å away has moved by over 1 Å. Its energy and levels include that rearrangement. A cell of twice the area moves HSE06's energy of charge −1 by +0.16 eV and −2 by +0.27 eV, so the values aren't converged to better than that.", "HISS": 1.88, "TASK": 0.41}, {"member": "in charge 0, 6.0 Å into the amorphous InGaZnO₄ from interface 2, amorphous InGaZnO₄ over amorphous Al₂O₃; in charge −2, 5.1 Å into the amorphous InGaZnO₄ from interface 2, amorphous InGaZnO₄ over amorphous Al₂O₃ (started beside O95)", "note": "In HSE06 these atoms have left their sites in the clean stack, by up to 1.6 Å: in charge +2 and −2, Zn60. The energies and levels of such a charge include that rearrangement. In HSE06's charge 0 the added atom has pushed one of the stack's own over 2 Å away. The place given is the added atom's, and the trap may lie several Å from it. A cell of twice the area moves HSE06's energy of charge +2 by +0.21 eV, so the values aren't converged to better than that. In a cell of twice the area, charge +1 relaxed to other bonds, which is part of its change there. In HSE06's charge −2 the atoms that have moved or rebonded reach nearly or right across the cell, so that form may need its own periodic images. A cell of twice the area gave no check of it.", "HSE06": 1.87, "HISS": 2.36}]}, {"quantity": "the level +1/0, in eV over the valence edge of amorphous InGaZnO₄", "methods_and_checks": ["Plane-wave PAW DFT, with waves that fade out about a cutoff of 510 eV and end at 561, the one k-point (¼, ¼, ¼) and 0.01 eV of Gaussian smearing. The meta-GGA r²SCAN and the screened hybrid HSE06 each relaxed all the atoms, at a fixed lattice. Each cell is a periodic stack of 200 to 350 atoms or so, and a charge's images are corrected for in a model of layered dielectrics. Each charge has the lowest form that a search found near that site with the charge kept at the defect. Where a level lies outside the stack's gap, one of its charges is only metastable, and may lie several eV over a form that gives its carrier to the bands. A layer's band edges are calculated apart, in the same functional on a k-mesh, and lined up by the potential at its inner atoms. They are the bulk material's, and lack a thin layer's confinement, though a monolayer's are those of the lone sheet. A crystal's have r²SCAN's shift from spin–orbit coupling, which nothing else has, and a glass's lie in the tails of its bands. Against 10 measured levels of dangling bonds at Si and SiC under SiO₂, HSE06 was 0.58 eV off on average (28% of the gap). That failed our check, as it did no better between like cases than predicting no change. On Si its +1/0 levels were on average 0.31 eV too low (28%), and its 0/−1 levels 0.13 eV too high (12%). On SiC those of a C adatom over a second-layer C, which may not be the measured centre, were 2.01 eV too high (62%). Against 46 measured levels of main-group defects in bulk crystals, placed in the middle of such stacks' channels, HSE06 gave a value for 43, and was 0.13 eV off on average (7% of the gap). That missed our marks, but beat predicting no change between like cases. Against 24 measured levels of transition metals placed likewise, HSE06 was 0.18 eV off on average (13% of the gap). That passed our check. Against 9 measured levels in insulators, which are less surely assigned, HSE06 gave a value for 7, and was 0.54 eV off on average (8% of the insulator's calculated gap), mostly too low. That missed our marks, but beat predicting no change between like cases. Against 36 measured valence offsets at insulators, HSE06 was 0.73 eV off on average (36% of their size), mostly too low. That missed our marks, but beat predicting no change between like cases. HSE06's isotropic hyperfine couplings were a median of 22% from 9 measured ones. That missed our marks, but beat predicting no change between like cases."], "members": [{"member": "in charge +1, 4.3 Å into the amorphous Al₂O₃ from interface 1, amorphous InGaZnO₄ under amorphous Al₂O₃; in charge 0, 5.0 Å into the amorphous Al₂O₃ from interface 2, amorphous InGaZnO₄ over amorphous Al₂O₃ (started beside O234)", "note": "In HSE06 these two charges are never the lowest together. A cell of twice the area moves HSE06's energy of charge −1 by +0.15 eV, so the values aren't converged to better than that. In a cell of twice the area, charge +2 and −1 relaxed to other bonds, which is part of its change there.", "HISS": 1.29, "TASK": 0.05, "r²SCAN": -0.05}, {"member": "in charge +1, 2.3 Å into the amorphous Al₂O₃ from interface 2, amorphous InGaZnO₄ over amorphous Al₂O₃; in charge 0, 0.6 Å into the amorphous InGaZnO₄ from interface 2, amorphous InGaZnO₄ over amorphous Al₂O₃ (started beside O73)", "note": "In HSE06's charge 0 the added atom has displaced one of the stack's own, which leaves O89 as the interstitial. In a cell of twice the area, charge 0 relaxed to other bonds, which is part of its change there."}, {"member": "in charge +1, 1.3 Å into the amorphous InGaZnO₄ from interface 2, amorphous InGaZnO₄ over amorphous Al₂O₃; in charge 0, 0.5 Å into the amorphous InGaZnO₄ from interface 2, amorphous InGaZnO₄ over amorphous Al₂O₃ (started beside O214)", "note": "In HSE06 these two charges are never the lowest together. In HSE06's charge −2 the stack has rebonded well beyond the defect, and an atom over 5 Å away has moved by over 1 Å. Its energy and levels include that rearrangement. A cell of twice the area moves HSE06's energy of charge +2 by +0.25 eV, −1 by +0.17 eV and −2 by +0.28 eV, so the values aren't converged to better than that.", "HSE06": 1.61, "HISS": 2.18, "TASK": 0.58, "r²SCAN": 0.68}, {"member": "in charge +1, 0.6 Å into the amorphous InGaZnO₄ from interface 2, amorphous InGaZnO₄ over amorphous Al₂O₃; in charge 0, 1.5 Å into the amorphous InGaZnO₄ from interface 2, amorphous InGaZnO₄ over amorphous Al₂O₃ (started beside O194)", "note": "In HSE06 these two charges are never the lowest together. In HSE06's charge −2 the stack has rebonded well beyond the defect, and an atom over 5 Å away has moved by over 1 Å. Its energy and levels include that rearrangement. A cell of twice the area moves HSE06's energy of charge +2 by +0.26 eV, so the values aren't converged to better than that. In HSE06's charge −2 the atoms that have moved or rebonded reach nearly or right across the cell, so that form may need its own periodic images. ", "HSE06": 1.6, "HISS": 2.17, "TASK": 0.57, "r²SCAN": 0.71}, {"member": "in charge +1, 6.3 Å into the amorphous InGaZnO₄ from interface 2, amorphous InGaZnO₄ over amorphous Al₂O₃; in charge 0, 6.0 Å into the amorphous InGaZnO₄ from interface 2, amorphous InGaZnO₄ over amorphous Al₂O₃ (started beside O95)", "note": "In HSE06 these two charges are never the lowest together. In HSE06 these atoms have left their sites in the clean stack, by up to 1.6 Å: in charge +2 and −2, Zn60. The energies and levels of such a charge include that rearrangement. In HSE06's charge 0 the added atom has pushed one of the stack's own over 2 Å away. The place given is the added atom's, and the trap may lie several Å from it. A cell of twice the area moves HSE06's energy of charge +2 by +0.21 eV, so the values aren't converged to better than that. In a cell of twice the area, charge +1 relaxed to other bonds, which is part of its change there. In HSE06's charge −2 the atoms that have moved or rebonded reach nearly or right across the cell, so that form may need its own periodic images. A cell of twice the area gave no check of it.", "TASK": 0.01}]}, {"quantity": "the formation energy of charge 0, in eV, with atoms exchanged with their elements"}, {"quantity": "the level +1/−2, in eV over the valence edge of amorphous InGaZnO₄", "methods_and_checks": ["Plane-wave PAW DFT, with waves that fade out about a cutoff of 510 eV and end at 561, the one k-point (¼, ¼, ¼) and 0.01 eV of Gaussian smearing. The meta-GGA r²SCAN and the screened hybrid HSE06 each relaxed all the atoms, at a fixed lattice. Each cell is a periodic stack of 200 to 350 atoms or so, and a charge's images are corrected for in a model of layered dielectrics. Each charge has the lowest form that a search found near that site with the charge kept at the defect. Where a level lies outside the stack's gap, one of its charges is only metastable, and may lie several eV over a form that gives its carrier to the bands. A layer's band edges are calculated apart, in the same functional on a k-mesh, and lined up by the potential at its inner atoms. They are the bulk material's, and lack a thin layer's confinement, though a monolayer's are those of the lone sheet. A crystal's have r²SCAN's shift from spin–orbit coupling, which nothing else has, and a glass's lie in the tails of its bands. Against 10 measured levels of dangling bonds at Si and SiC under SiO₂, HSE06 was 0.58 eV off on average (28% of the gap). That failed our check, as it did no better between like cases than predicting no change. On Si its +1/0 levels were on average 0.31 eV too low (28%), and its 0/−1 levels 0.13 eV too high (12%). On SiC those of a C adatom over a second-layer C, which may not be the measured centre, were 2.01 eV too high (62%). Against 46 measured levels of main-group defects in bulk crystals, placed in the middle of such stacks' channels, HSE06 gave a value for 43, and was 0.13 eV off on average (7% of the gap). That missed our marks, but beat predicting no change between like cases. Against 24 measured levels of transition metals placed likewise, HSE06 was 0.18 eV off on average (13% of the gap). That passed our check. Against 9 measured levels in insulators, which are less surely assigned, HSE06 gave a value for 7, and was 0.54 eV off on average (8% of the insulator's calculated gap), mostly too low. That missed our marks, but beat predicting no change between like cases. Against 36 measured valence offsets at insulators, HSE06 was 0.73 eV off on average (36% of their size), mostly too low. That missed our marks, but beat predicting no change between like cases. HSE06's isotropic hyperfine couplings were a median of 22% from 9 measured ones. That missed our marks, but beat predicting no change between like cases."], "members": [{"member": "in charge +1, 0.6 Å into the amorphous InGaZnO₄ from interface 2, amorphous InGaZnO₄ over amorphous Al₂O₃; in charge −2, 0.3 Å into the amorphous InGaZnO₄ from interface 2, amorphous InGaZnO₄ over amorphous Al₂O₃ (started beside O194)", "note": "In HSE06's charge −2 the stack has rebonded well beyond the defect, and an atom over 5 Å away has moved by over 1 Å. Its energy and levels include that rearrangement. A cell of twice the area moves HSE06's energy of charge +2 by +0.26 eV, so the values aren't converged to better than that. In HSE06's charge −2 the atoms that have moved or rebonded reach nearly or right across the cell, so that form may need its own periodic images. ", "HSE06": 1.57, "TASK": 0.6, "r²SCAN": 0.65}, {"member": "in charge +1, 1.3 Å into the amorphous InGaZnO₄ from interface 2, amorphous InGaZnO₄ over amorphous Al₂O₃; in charge −2, 1.7 Å into the amorphous InGaZnO₄ from interface 2, amorphous InGaZnO₄ over amorphous Al₂O₃ (started beside O214)", "note": "In HSE06's charge −2 the stack has rebonded well beyond the defect, and an atom over 5 Å away has moved by over 1 Å. Its energy and levels include that rearrangement. A cell of twice the area moves HSE06's energy of charge +2 by +0.25 eV, −1 by +0.17 eV and −2 by +0.28 eV, so the values aren't converged to better than that.", "HSE06": 1.55, "HISS": 2.08, "r²SCAN": 0.62}]}]}